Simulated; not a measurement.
{"formula": "Rb2Pb2AsP", "space_group": "P3m1", "property": "spin–orbit splittings at the band edges", "method": {"name": "r²SCAN with spin–orbit coupling", "program": "dft", "known_error": "In our tests on 11 semiconductors with no atom heavier than tellurium, r²SCAN's split-off energies were typically 5% under the measured ones (in Carrier and Wei, arXiv:cond-mat/0403409), while its gaps are usually too narrow, and its spin splittings have had only one test against measurement (Sakano et al., arXiv:1205.3005)."}, "notes": ["The bands, and so the gap, were made self-consistent with spin–orbit coupling, with no atom moved.", "Coordinates of k are in the reciprocal axes of the conventional cell.", "The remaining notes are on the crystal's structure and ground state.", "Without spin–orbit coupling, the gap in r²SCAN+rVV10 of a compound of Pb, Bi or Po can be far wider than the real one, as it is in PbTe and Bi₂Te₃.", "With spin–orbit coupling a gap in r²SCAN+rVV10 is usually too narrow, so it needn't be nearer the real one than the gap without."], "values": {"r²SCAN_gap_without_the_coupling_eV": 0.65, "r²SCAN_gap_with_the_coupling_eV": 0.47, "valence_top_at": "near k = (0.04, 0.04, 0)", "conduction_bottom_at": "near k = (0.02, 0.01, 0)", "valence_spin_splitting_meV": 86, "conduction_spin_splitting_meV": 210, "conduction_spin_splitting_coefficient_α_eV_Å": 2.2}, "structure": {"cell": {"a": 4.242, "c": 12.967}, "sites": [["Rb", "1a", 0, 0, 0], ["Rb", "1b", "1/3", "2/3", 0.4932], ["Pb", "1c", "2/3", "1/3", 0.269], ["Pb", "1c", "2/3", "1/3", 0.7743], ["As", "1a", 0, 0, 0.6688], ["P", "1b", "1/3", "2/3", 0.1707]], "relaxed_in": "r²SCAN+rVV10", "starting_structure": "a calculated one from the Open Quantum Materials Database"}, "ground_state": {"method": "r²SCAN+rVV10", "program": "dft", "energy_above_hull_meV_per_atom": 15, "magnetic_order": "none"}, "notes_on_the_results": {"notes": ["Without the coupling, neither edge is a threefold level that lies clear of the other bands, so no split-off energy is given.", "Spins at the valence edge: the band's two branches lie 86 meV apart. The edge lies 0.123 Å⁻¹ from Γ, where time reversal makes them meet, and 257 meV higher than the band there. That is more than the splitting, so the edge has been moved by something else, and no linear coefficient describes it. Close to Γ the band's branches part by 2αk, with α of 0.62 eV Å across [0 0 1] and next to nothing along it, which doesn't count as the edge's.", "Spins at the conduction edge: the band's two branches lie 214 meV apart. The edge lies 0.052 Å⁻¹ from Γ, where time reversal makes them meet, and 65 meV lower than the band there. Near Γ they part by 2αk, with a linear coefficient α of 2.20 eV Å across [0 0 1] and next to nothing along it. The spins circle round the point at right angles to k, in Rashba's pattern. Their component along any one axis makes up at most 50% of their squared length, with each direction of k weighted by its splitting squared. Rashba's pattern makes up 100% of the spins' squared length, with the same weights."]}, "run_times": {"this_property": ["r²SCAN single point, 2 runs (6 atoms): 10 s (54 k-points) and 10 s (225 k-points) on 4 vCPUs (Intel Xeon).", "r²SCAN single point with band energies, 4 runs (6 atoms, 144 k-points): from 15 s (bands at 21 k-points) to 40 s (bands at 123 k-points) on 4 vCPUs (Intel Xeon), summing to 90 s.", "r²SCAN+SOC single point with band energies (6 atoms, 144 k-points, with a search for the band edges over many further k-points): 30 s on 16 vCPUs (Intel Xeon).", "Together these used 15 vCPU-minutes."]}}